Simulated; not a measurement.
{"formula": "CuAl2O4", "space_group": "Fd-3m", "property": "relaxed structure and ground state", "method": {"name": "PBE", "program": "VASP 6.6.1", "in_general": "The crystal is relaxed with density functional theory in VASP, a plane-wave PAW code, using PBE, a GGA functional, with spin. DFT starts from a learned potential's guess (PET-MAD or PET-OMat) where that lies near the starting structure, and from the starting structure too where the guess goes far. A few collinear magnetic orders are tried wherever a moment survives, and the relaxation keeps the starting symmetry unless such an order lowers it. All this is at 0 K, for perfectly ordered crystals, without zero-point energy, spin–orbit coupling, a Hubbard U or long-range dispersion forces. VASP gives the energies, forces and stresses, and our own optimiser moves the atoms and the cell, with the stress corrected for the finite cutoff.", "caveats": ["The ground state's runs didn't search the filling of the open d or f shell, so a state of lower energy, perhaps with a gap, may have been missed.", "It is calculated as a normal spinel, with all the Cu on the tetrahedral sites. Real samples are partly inverted."]}, "structure": {"origin_choice": 2, "cell": {"a": 8.166}, "sites": [["Cu", "8a", 0.125, 0.125, 0.125], ["Al", "16d", 0.5, 0.5, 0.5], ["O", "32e", 0.2647, 0.2647, 0.2647]], "relaxed_in": "PBE", "starting_structure": "a calculated one from the Materials Project", "before_relaxation": {"space_group": "Fd-3m", "origin_choice": 2, "cell": {"a": 8.062}, "sites": [["Cu", "8a", 0.125, 0.125, 0.125], ["Al", "16d", 0.5, 0.5, 0.5], ["O", "32e", 0.2645, 0.2645, 0.2645]]}}, "values": {"volume_Å3_per_atom": 9.72, "density_g_per_cm3": 4.43, "formation_energy_eV_per_atom": -2.231, "band_gap_eV": 0.0, "magnetic_order": "ferromagnetic", "net_spin_moment_μB_per_formula_unit": 1.0, "largest_atomic_spin_moment_μB": 0.62}, "notes_on_the_results": {"notes": ["Relaxed CuAl₂O₄: space group Fd-3m, 14 atoms in the primitive cell, 9.72 Å³ per atom, 4.43 g/cm³", "Neighbours: Cu has 4 O at 1.98 Å [CuO₄ tetrahedron]. Al has 6 O at 1.93 Å [AlO₆ octahedron, angles 83 to 97°]. O has 3 Al at 1.93 Å and 1 Cu at 1.98 Å. The shortest Al–Al distance is 2.89 Å, Cu–Al 3.39 Å and Cu–Cu 3.54 Å.", "Formation energy: −2.231 eV per atom, from fcc Cu (space group Fm-3m), fcc Al (space group Fm-3m) and O₂ molecules.", "Magnetism: ferromagnetic, with a net moment of 1.00 μB per formula unit (μ₀M = 0.171 T). The moments within atomic spheres, whose radii are about 0.4 of each atom's shortest bond and so grow with it, are Cu 0.62, O 0.08 μB.", "This is the lowest state found from 15 collinear starts. On the structure relaxed from parallel spins, rougher runs with fewer k-points give the states these energies in meV per Cu, by the share of Cu–Cu pairs that are opposed: parallel, 0; all at 3.54 Å and all at 6.77 Å, +16.8; 1/4 at 3.54 Å and 7/12 at 6.77 Å, +30; 1/4 at 3.54 Å and 3/4 at 6.77 Å, +34. With the full k-points, and relaxed only where that promised a gain, the best other state lies 20 meV per Cu higher. The list leaves out further states, from +42 up.", "Band gap (PBE): none, so it is a metal. The density of states at the Fermi level, averaged over about 0.1 eV, is 0.74 per eV per atom. Its spin polarisation is 100%, in favour of the minority spin. It is a half-metal: the majority spin has a gap of 3.49 eV, with the Fermi level 0.23 eV above the gap's lower edge."]}, "run_times": {"this_calculation": ["VASP, PBE single point, 16 runs (14 atoms): from 16 s (5×5×5 k-mesh, light settings) to 1.8 min (7×7×7 k-mesh, spin-polarised) on 16 vCPUs, summing to 10 min.", "VASP, PBE single point, 4 runs (spin-polarised, light settings): from 41 s (28 atoms, 64 k-points) to 8.2 min (56 atoms, 32 k-points) on 32 vCPUs (Intel Xeon), summing to 12 min.", "The learned potential PET-OMat, finite-difference Hessian to precondition DFT's relaxation (14 atoms): 14 s on 4 vCPUs (AMD EPYC).", "VASP, PBE relaxation (14 atoms, 6×6×6 k-mesh, spin-polarised, 2 steps): 2.3 min on 16 vCPUs (AMD EPYC).", "VASP, PBE single point with band energies (14 atoms, 7×7×7 k-mesh, bands at 56 k-points, spin-polarised): 2.5 min on 16 vCPUs (AMD EPYC).", "Together these used 10 vCPU-hours."]}}